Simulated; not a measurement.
{"subject": "A step of wet etching: the Si–N bond of Si(NH₂)₂–NH in the ring Si(NH₂)₂NH(SiH₂NH), attacked in water by HF, with 3 further water molecules", "context": "The cluster is a free molecule that stands for one site of silicon nitride, with no lattice to hold it. The etchant is met in dilute HF. Clusters and etchants are crossed systematically, so this needn't be a workable etch, and one step's rate isn't a film's etch rate.", "cluster_smiles": "N[Si:1]1(N)N[SiH2][NH:2]1", "etchant_smiles": "[FH:3]", "numbered_atoms": "1 is the centre, 2 leaves it, and 3 or an atom like it attacks. Protons on N, O, S and halogens are free to move, so the names are of the starting forms.", "total_charge": 0, "method": {"search": "A learned potential (OrbMol-v2), with a correction for the solvent that we fitted to DFT, searched at random for the complexes, intermediates and saddles, with protons passing directly or by way of the other molecules. It kept only paths on which the named etchant breaks the named bond, though a water may bind the centre too, and which leave the cluster's other bonds whole. So an attack by another of the molecules, on another bond or on a capping group may be faster. Most of that search ran on a quicker network that we taught to copy the potential, which then refined the lowest. All structures are closed shells, so no path by way of radicals, or of the solid's own electrons and holes, was searched.", "structures_and_vibrations": "B3LYP-D4 in PySCF, in a C-PCM continuum of water with SMD's radii (but at least 2 Å for metals), then converged the lowest candidates, followed each saddle downhill to both its ends by relaxations in short steps, and gave the vibrations, by differences of its forces. Its basis is def2-SVP on H to F, and def2-TZVP on heavier atoms without the main groups' f functions, with diffuse functions on N, chalcogens and halogens. Every structure, vibration and energy here is from DFT or beyond. ", "energies": "Final energies are single points by PySCF, in the def2-TZVPD basis with density fitting, in SMD's continuum of water at 25 °C, with SMD18's radii for Br and I and at least 2 Å for each metal. Elements past Kr have def2's scalar-relativistic core potentials, and there is no other relativity, no spin–orbit coupling and no counterpoise correction. The second continuum is C-PCM, with 1.2 times the van der Waals radii (1.32 Å for H, and at least 2.4 Å for metals) and no surface tensions. The values in a vacuum are on the same structures. There most ions with two or more negative charges don't bind their last electrons, which only the basis holds in. CCSD(T) is a composite estimate of its basis limit in a vacuum, with ωB97M-V's solvation energy added: Hartree–Fock in quadruple zeta, MP2's correlation extrapolated from triple and quadruple zeta (both by PySCF), and Psi4's DLPNO-CCSD(T) less its local MP2 in triple zeta, with its normal cut-offs, but for a tight one on pairs and looser ones on triples. The bases are jun-cc-pV(n+d)Z for H, B to F and Al to Cl, cc-pwCVnZ for the d block, and aug-cc-pwCVnZ less its highest diffuse shell for the heavier p block, with core potentials from Cu on. The d block's outer cores and the heavier p block's d shells are correlated, and other cores are frozen. On 14 small reactions of ours, the local approximation was 0.014 eV (0.6% of their mean size) from canonical CCSD(T) on average, and at most 0.04 eV (3%), and bound every complex a little too weakly.", "charges_and_bond_orders": "Charges, Wiberg's bond orders (both in intrinsic atomic orbitals) and frontier levels are ωB97M-V's in SMD. Atoms are numbered by their lines in that point's own structure, and angles are in degrees.", "free_energies": "A free energy adds to each method's energy the zero-point and thermal terms of a rigid rotor and harmonic oscillator, with Grimme's free-rotor entropy for soft modes, at 1 mol/L. Each state is the lowest arrangement that was found for it, with no symmetry number or entropy of conformers, so values are for one bond. Changes of conformer and of hydrogen bonds, the moves of protons away from an intermediate's centre or within the reactants' and products' complexes, and a metal's uptake of water are all taken to be fast.", "barriers_and_rates": "The barrier is the largest rise in free energy along the path, from the separate reactants, their complex, or any intermediate that is reached before that rise's top. B3LYP-D4, with estimated thermal terms, judges which minima off the path are so reached. But where such a minimum seemed deep enough to raise the barrier, and its way in lay within about 30 kJ/mol of that top, ωB97M-V at 25 °C settles it for all methods. Every method's barrier is along the path that is lowest by ωB97M-V, which needn't be its own lowest. Rates are Eyring's, with no tunnelling or recrossing. The continuum is that of pure water at 25 °C at every temperature, which is a rough stand-in for a hot or concentrated bath, and its own entropy is counted in the energy. Bringing molecules together costs a gas's entropy here, so a barrier from the separate reactants probably grows too fast with temperature, by roughly 15 kJ/mol in 100 K, and these rates give no reliable activation energy."}, "known_errors": "These calculations missed their check against measurements, in every method. On 31 measured rates of molecules in water, ωB97M-V's barriers are 13 kJ/mol (17%) off on average, which is over a hundredfold in rate. It orders 49 of 53 clearly different pairs of molecules' rates rightly, but its differences are about as far off as the measured ones are large. Against 19 etch rates of Si, Ge and their compounds, each taken as one site's barrier, it's 27 kJ/mol (30%) off, and orders only 16 of 21 clear pairs rightly, so it doesn't predict selectivities. Its 22 activation energies are 30 kJ/mol (51%) too low on average. No molecule tested an oxidation, fluoride's attack on Si, or any bond of Si or Ge but Si–O, and nothing tested HfO₂, ZrO₂, a low-k film or any III–V compound but AlN. For Si–N bonds, ωB97M-V's barriers are 38 kJ/mol (40%) too low on average against six etch rates of silicon nitride, and they wrongly make it faster than silica in dilute HF. In our own tests, three new searches in place of the one, with an earlier and less thorough way of following them up, moved 102 barriers by 4 kJ/mol (6%) on average, 13 of them by over 10, and by at most 26. Converging and vibrating the structures again in a triple-zeta basis on every atom moved 21 smaller cases' barriers by 1.2 kJ/mol (1.4%) on average, and by at most 4. The forces leave out the grid's response. Adding it, on a finer grid, moved 34 structures' free energies by 0.3 kJ/mol on average (0.4% of a typical barrier), and by at most 3.", "separate_reactants": {"about": "The zero of every level is the cluster alone at 1 mol/L, and the etchant together with its waters at 1 mol/L, each in the continuum.", "cluster": {"centre": "Si2", "centre's_charge": 1.74, "centre's_neighbours": [{"atoms": "Si2–N6", "group": "NH(Si), which leaves", "length_ang": 1.746, "bond_order": 0.72, "charge": -1.22, "hydrogen_bonds_accepted": 0}, {"atoms": "Si2–N1", "group": "NH₂", "length_ang": 1.708, "bond_order": 0.83, "charge": -1.05, "hydrogen_bonds_accepted": 0, "angle_from_the_leaving_atom": 110}, {"atoms": "Si2–N3", "group": "NH₂", "length_ang": 1.708, "bond_order": 0.83, "charge": -1.05, "hydrogen_bonds_accepted": 0, "angle_from_the_leaving_atom": 123}, {"atoms": "Si2–N4", "group": "NH(Si)", "length_ang": 1.746, "bond_order": 0.72, "charge": -1.22, "hydrogen_bonds_accepted": 0, "angle_from_the_leaving_atom": 86}], "highest_filled_eV": -9.117, "lowest_empty_eV": 0.886}, "etchant_with_its_waters": {"molecules": "HF + 3 H₂O", "highest_filled_eV": -11.694}}, "mechanism": "associative: the centre takes a new group, and the bond breaks afterwards", "lowest_path_found": [{"point": "the reactants' complex", "molecules": "Si₂H₉N₄⁺ + F⁻ + 3 H₂O", "free_energy_at_25_C_kJ_per_mol": {"ωB97M-V": 4.5, "PBE0-D3(BJ)": 1.9, "r²SCAN-D4": 1.2, "LC-ωPBE-D3(BJ)": 0.2, "CCSD(T)": 9.7, "ωB97M-V in C-PCM": 20.3}, "energy_without_thermal_terms_by_ωB97M-V_kJ_per_mol": -52.6, "centre": "Si2", "centre's_charge": 1.76, "centre's_neighbours": [{"atoms": "Si2–N6", "group": "NH₂(Si), which leaves", "length_ang": 1.871, "bond_order": 0.52, "charge": -0.98, "hydrogen_bonds_accepted": 0}, {"atoms": "Si2–N1", "group": "NH₂", "length_ang": 1.679, "bond_order": 0.91, "charge": -1.04, "hydrogen_bonds_accepted": 0, "angle_from_the_leaving_atom": 116}, {"atoms": "Si2–N3", "group": "NH₂", "length_ang": 1.695, "bond_order": 0.86, "charge": -1.03, "hydrogen_bonds_accepted": 1, "angle_from_the_leaving_atom": 107}, {"atoms": "Si2–N4", "group": "NH(Si)", "length_ang": 1.722, "bond_order": 0.78, "charge": -1.18, "hydrogen_bonds_accepted": 0, "angle_from_the_leaving_atom": 85}]}, {"point": "saddle 1", "what": "Between the two ends of its descents, Si2–F7 forms.", "unstable_mode_per_cm": "99i", "that_mode_mostly_changes": ["Si2–F7"], "free_energy_at_25_C_kJ_per_mol": {"ωB97M-V": 10.9, "PBE0-D3(BJ)": 12.4, "r²SCAN-D4": 7.8, "LC-ωPBE-D3(BJ)": 8.0, "CCSD(T)": 18.1, "ωB97M-V in C-PCM": 21.0}, "energy_without_thermal_terms_by_ωB97M-V_kJ_per_mol": -45.4, "centre": "Si2", "centre's_charge": 1.75, "centre's_neighbours": [{"atoms": "Si2–N6", "group": "NH(Si), which leaves", "length_ang": 1.725, "bond_order": 0.78, "charge": -1.2, "hydrogen_bonds_accepted": 0}, {"atoms": "Si2–N1", "group": "NH₃", "length_ang": 1.835, "bond_order": 0.55, "charge": -0.79, "hydrogen_bonds_accepted": 0, "angle_from_the_leaving_atom": 109}, {"atoms": "Si2–N3", "group": "NH₂", "length_ang": 1.691, "bond_order": 0.88, "charge": -1.03, "hydrogen_bonds_accepted": 0, "angle_from_the_leaving_atom": 114}, {"atoms": "Si2–N4", "group": "NH(Si)", "length_ang": 1.718, "bond_order": 0.78, "charge": -1.2, "hydrogen_bonds_accepted": 0, "angle_from_the_leaving_atom": 87}, {"atoms": "Si2–F7", "group": "F", "length_ang": 2.677, "bond_order": 0.08, "charge": -0.71, "hydrogen_bonds_accepted": 2, "angle_from_the_leaving_atom": 166}], "other_imaginary_modes_counted_as_real_per_cm": ["16i"]}, {"point": "intermediate 1", "what": "an adduct", "molecules": "Si₂H₉N₄F + 3 H₂O", "free_energy_at_25_C_kJ_per_mol": {"ωB97M-V": -44.7, "PBE0-D3(BJ)": -46.4, "r²SCAN-D4": -51.0, "LC-ωPBE-D3(BJ)": -46.2, "CCSD(T)": -46.2, "ωB97M-V in C-PCM": -35.9}, "energy_without_thermal_terms_by_ωB97M-V_kJ_per_mol": -116.2, "centre": "Si2", "centre's_charge": 1.77, "centre's_neighbours": [{"atoms": "Si2–N6", "group": "NH(Si), which leaves", "length_ang": 1.845, "bond_order": 0.6, "charge": -1.18, "hydrogen_bonds_accepted": 1}, {"atoms": "Si2–N1", "group": "NH₂", "length_ang": 1.74, "bond_order": 0.76, "charge": -1.01, "hydrogen_bonds_accepted": 1, "angle_from_the_leaving_atom": 99}, {"atoms": "Si2–N3", "group": "NH₃", "length_ang": 2.015, "bond_order": 0.41, "charge": -0.76, "hydrogen_bonds_accepted": 0, "angle_from_the_leaving_atom": 172}, {"atoms": "Si2–N4", "group": "NH(Si)", "length_ang": 1.747, "bond_order": 0.76, "charge": -1.2, "hydrogen_bonds_accepted": 0, "angle_from_the_leaving_atom": 83}, {"atoms": "Si2–F7", "group": "F", "length_ang": 1.66, "bond_order": 0.56, "charge": -0.61, "hydrogen_bonds_accepted": 0, "angle_from_the_leaving_atom": 96}]}, {"point": "saddle 2", "what": "Between the two ends of its descents, H22 moves from O10 to N6.", "unstable_mode_per_cm": "1040i", "that_mode_mostly_changes": ["O10–H22", "N6–H22"], "free_energy_at_25_C_kJ_per_mol": {"ωB97M-V": -23.9, "PBE0-D3(BJ)": -31.0, "r²SCAN-D4": -39.5, "LC-ωPBE-D3(BJ)": -28.3, "CCSD(T)": -20.6, "ωB97M-V in C-PCM": -20.0}, "energy_without_thermal_terms_by_ωB97M-V_kJ_per_mol": -85.6, "centre": "Si2", "centre's_charge": 1.78, "centre's_neighbours": [{"atoms": "Si2–N6", "group": "NH₂(Si), which leaves", "length_ang": 1.967, "bond_order": 0.48, "charge": -1.08, "hydrogen_bonds_accepted": 0}, {"atoms": "Si2–N1", "group": "NH₂", "length_ang": 1.708, "bond_order": 0.84, "charge": -1.04, "hydrogen_bonds_accepted": 0, "angle_from_the_leaving_atom": 94}, {"atoms": "Si2–N3", "group": "NH₃", "length_ang": 1.871, "bond_order": 0.51, "charge": -0.79, "hydrogen_bonds_accepted": 0, "angle_from_the_leaving_atom": 91}, {"atoms": "Si2–N4", "group": "NH(Si)", "length_ang": 1.744, "bond_order": 0.76, "charge": -1.19, "hydrogen_bonds_accepted": 0, "angle_from_the_leaving_atom": 81}, {"atoms": "Si2–F7", "group": "F", "length_ang": 1.711, "bond_order": 0.49, "charge": -0.66, "hydrogen_bonds_accepted": 0, "angle_from_the_leaving_atom": 174}], "other_changing_bonds": [{"atoms": "N6–H22", "length_ang": 1.282, "bond_order": 0.44}, {"atoms": "O10–H22", "length_ang": 1.236, "bond_order": 0.41}]}, {"point": "intermediate 2", "what": "an adduct", "molecules": "Si₂H₁₀N₄F⁺ + OH⁻ + 2 H₂O", "free_energy_at_25_C_kJ_per_mol": {"ωB97M-V": -32.1, "PBE0-D3(BJ)": -38.1, "r²SCAN-D4": -45.3, "LC-ωPBE-D3(BJ)": -37.3, "CCSD(T)": -28.4, "ωB97M-V in C-PCM": -22.8}, "energy_without_thermal_terms_by_ωB97M-V_kJ_per_mol": -95.4, "centre": "Si2", "centre's_charge": 1.8, "centre's_neighbours": [{"atoms": "Si2–N6", "group": "NH₂(Si), which leaves", "length_ang": 2.124, "bond_order": 0.35, "charge": -0.98, "hydrogen_bonds_accepted": 0}, {"atoms": "Si2–N1", "group": "NH₂", "length_ang": 1.7, "bond_order": 0.85, "charge": -1.04, "hydrogen_bonds_accepted": 0, "angle_from_the_leaving_atom": 90}, {"atoms": "Si2–N3", "group": "NH₃", "length_ang": 1.83, "bond_order": 0.57, "charge": -0.84, "hydrogen_bonds_accepted": 0, "angle_from_the_leaving_atom": 88}, {"atoms": "Si2–N4", "group": "NH(Si)", "length_ang": 1.742, "bond_order": 0.74, "charge": -1.18, "hydrogen_bonds_accepted": 1, "angle_from_the_leaving_atom": 78}, {"atoms": "Si2–F7", "group": "F", "length_ang": 1.677, "bond_order": 0.53, "charge": -0.64, "hydrogen_bonds_accepted": 0, "angle_from_the_leaving_atom": 173}]}, {"point": "saddle 3", "what": "Between the two ends of its descents, Si2–N6 breaks and H23 moves from N3 to O10.", "unstable_mode_per_cm": "472i", "that_mode_mostly_changes": ["O10–H23", "N3–H23"], "free_energy_at_25_C_kJ_per_mol": {"ωB97M-V": -29.8, "PBE0-D3(BJ)": -37.6, "r²SCAN-D4": -43.9, "LC-ωPBE-D3(BJ)": -34.6, "CCSD(T)": -26.3, "ωB97M-V in C-PCM": -22.8}, "energy_without_thermal_terms_by_ωB97M-V_kJ_per_mol": -92.4, "centre": "Si2", "centre's_charge": 1.8, "centre's_neighbours": [{"atoms": "Si2–N6", "group": "NH₂(Si), which leaves", "length_ang": 2.152, "bond_order": 0.33, "charge": -0.99, "hydrogen_bonds_accepted": 0}, {"atoms": "Si2–N1", "group": "NH₂", "length_ang": 1.719, "bond_order": 0.81, "charge": -1.01, "hydrogen_bonds_accepted": 1, "angle_from_the_leaving_atom": 89}, {"atoms": "Si2–N3", "group": "NH₃", "length_ang": 1.82, "bond_order": 0.59, "charge": -0.86, "hydrogen_bonds_accepted": 0, "angle_from_the_leaving_atom": 89}, {"atoms": "Si2–N4", "group": "NH(Si)", "length_ang": 1.731, "bond_order": 0.78, "charge": -1.18, "hydrogen_bonds_accepted": 0, "angle_from_the_leaving_atom": 77}, {"atoms": "Si2–F7", "group": "F", "length_ang": 1.679, "bond_order": 0.53, "charge": -0.64, "hydrogen_bonds_accepted": 0, "angle_from_the_leaving_atom": 174}], "other_changing_bonds": [{"atoms": "N3–H23", "length_ang": 1.186, "bond_order": 0.54}, {"atoms": "O10–H23", "length_ang": 1.347, "bond_order": 0.32}]}, {"point": "the products' complex", "molecules": "Si₂H₁₁N₄OF + 2 H₂O", "free_energy_at_25_C_kJ_per_mol": {"ωB97M-V": -146.7, "PBE0-D3(BJ)": -138.6, "r²SCAN-D4": -151.7, "LC-ωPBE-D3(BJ)": -144.3, "CCSD(T)": -143.8, "ωB97M-V in C-PCM": -141.4}, "energy_without_thermal_terms_by_ωB97M-V_kJ_per_mol": -225.8, "centre": "Si2", "centre's_charge": 1.81, "centre's_neighbours": [{"atoms": "Si2–N6", "group": "NH₂(Si), which leaves", "length_ang": 3.756, "bond_order": 0, "charge": -1.02, "hydrogen_bonds_accepted": 1}, {"atoms": "Si2–N1", "group": "NH₃", "length_ang": 1.98, "bond_order": 0.42, "charge": -0.78, "hydrogen_bonds_accepted": 0}, {"atoms": "Si2–N3", "group": "NH₂", "length_ang": 1.749, "bond_order": 0.74, "charge": -1.02, "hydrogen_bonds_accepted": 1}, {"atoms": "Si2–N4", "group": "NH(Si)", "length_ang": 1.738, "bond_order": 0.74, "charge": -1.19, "hydrogen_bonds_accepted": 0}, {"atoms": "Si2–F7", "group": "F", "length_ang": 1.728, "bond_order": 0.47, "charge": -0.64, "hydrogen_bonds_accepted": 0}, {"atoms": "Si2–O8", "group": "OH", "length_ang": 1.682, "bond_order": 0.7, "charge": -0.92, "hydrogen_bonds_accepted": 0}]}], "net_reaction": {"about": "That bond's reaction with the neutral reagent, between separate molecules in the continuum with no explicit water, each at 1 mol/L but for water, which is pure. Against eight measured equilibria, ωB97M-V's net reactions are 28 kJ/mol (109%) too favourable for the four in which HF replaces a borate's OH, and 6 (47%) off on average for the rest. Against the NBS tables (Wagman et al., J. Phys. Chem. Ref. Data 11, Suppl. 2, 1982), ωB97M-V in SMD hydrates a lone HF 14 kJ/mol (43%) too weakly, and a water 4 kJ/mol (16%) too strongly, which by itself makes the side with HF too high.", "smiles": "F + N[Si]1(N)N[SiH2]N1 >> N[SiH2]N[Si](N)(N)F", "free_energy_at_25_C_kJ_per_mol": {"ωB97M-V": -131.6, "PBE0-D3(BJ)": -125.6, "r²SCAN-D4": -136.2, "LC-ωPBE-D3(BJ)": -127.0, "CCSD(T)": -128.3, "ωB97M-V in C-PCM": -130.6}, "energy_without_thermal_terms_by_ωB97M-V_kJ_per_mol": -168.6}, "other_saddles_or_held_points": {"about": "These are the structures' own B3LYP-D4 energies, with no thermal terms, above the reactants' complex. None is on the paths above.", "list": [{"between": ["the products' complex", "an adduct"], "is_a_saddle": true, "energy_kJ_per_mol": -46.0, "changing_bonds_ang": ["Si–N 2.42"]}, {"between": ["intermediate 1", "an adduct"], "is_a_saddle": true, "energy_kJ_per_mol": -17.4, "changing_bonds_ang": ["N–H 1.22", "O–H 1.03", "O–H 1.31", "O–H 1.55"]}, {"between": ["the products' complex", "intermediate 1"], "is_a_saddle": true, "energy_kJ_per_mol": -6.5, "changing_bonds_ang": ["Si–N 1.98", "N–H 1.23", "O–H 1.02", "O–H 1.29", "O–H 1.56"]}, {"between": ["the reactants' complex", "an adduct"], "is_a_saddle": true, "energy_kJ_per_mol": 21.9, "changing_bonds_ang": ["Si–F 2.60"]}, {"between": ["the reactants' complex", "an adduct"], "is_a_saddle": true, "energy_kJ_per_mol": 27.7, "changing_bonds_ang": ["Si–F 2.80"]}]}, "starts_in_the_search": 9099, "series": ["Si(NH₂)₂ in a ring of NH and SiH₂, in which what changes is the ring's size", "Si(NH₂)₂–NH in the ring Si(NH₂)₂NH(SiH₂NH) with each etchant"], "structures_ang": {"the separate cluster": ["N -1.370 1.472 0.469", "Si -0.009 0.477 0.195", "N 1.315 1.422 0.716", "N 0.130 -1.154 0.803", "Si 0.036 -1.875 -0.768", "N -0.102 -0.263 -1.384", "H -2.292 1.193 0.141", "H -1.432 2.076 1.285", "H 1.346 2.427 0.559", "H 2.249 1.024 0.769", "H 0.429 -1.512 1.703", "H 1.241 -2.639 -1.189", "H -1.138 -2.753 -1.020", "H -0.403 0.104 -2.280"], "the reactants' complex": ["N 2.169 -2.301 -0.408", "Si 1.395 -0.812 -0.455", "N 1.907 0.131 0.857", "N 1.183 -0.165 -2.036", "Si -0.533 -0.142 -2.092", "N -0.476 -0.843 -0.406", "F -1.671 0.684 1.437", "O 0.060 -0.492 3.114", "O 0.062 2.579 0.838", "O -3.767 0.951 -0.138", "H 2.152 -2.950 -1.191", "H 2.493 -2.732 0.454", "H 1.524 1.079 0.940", "H 2.885 0.096 1.139", "H 1.877 0.143 -2.712", "H -1.196 -1.075 -3.022", "H -1.190 1.178 -2.081", "H -0.937 -0.252 0.345", "H -0.637 1.910 1.058", "H 0.818 -0.413 2.498", "H -0.664 -0.063 2.601", "H -0.876 -1.785 -0.307", "H -0.102 2.814 -0.087", "H -2.986 0.876 0.468", "H -3.491 1.584 -0.816"], "saddle 1": ["N 1.720 -0.166 0.484", "Si 0.615 -0.208 -0.980", "N 1.224 1.002 -1.992", "N -1.009 -0.547 -0.530", "Si -0.980 -2.150 -1.200", "N 0.651 -1.787 -1.674", "F 0.151 1.955 0.527", "O 0.391 -1.451 2.658", "O -1.018 0.884 2.553", "O -1.688 3.004 -0.966", "H 1.356 -0.769 1.257", "H 2.686 -0.444 0.278", "H 1.249 1.966 -1.666", "H 1.039 0.948 -2.991", "H -1.664 -0.046 0.056", "H -1.135 -3.249 -0.213", "H -1.930 -2.406 -2.313", "H 1.333 -2.277 -2.241", "H 1.715 0.800 0.844", "H -0.184 -0.644 2.694", "H -0.193 -2.162 2.353", "H -0.901 1.471 3.315", "H -0.570 1.349 1.784", "H -0.978 2.591 -0.398", "H -1.878 2.335 -1.640"], "intermediate 1": ["N -1.437 0.150 -0.598", "Si -0.552 -1.214 0.020", "N -1.997 -1.441 1.407", "N 0.632 -1.125 1.301", "Si 2.026 -1.142 0.287", "N 0.937 -1.091 -1.062", "F -1.063 -2.689 -0.545", "O 1.499 3.139 -0.361", "O -0.762 2.313 1.098", "O 1.347 1.273 -2.431", "H -1.148 0.506 -1.507", "H -2.454 0.176 -0.528", "H -2.930 -1.575 1.003", "H -1.815 -2.263 1.990", "H 0.510 -1.039 2.305", "H 2.884 -2.356 0.370", "H 2.925 0.034 0.428", "H -1.004 1.538 0.519", "H -2.062 -0.639 2.042", "H 1.460 2.502 -1.111", "H 0.554 1.434 -2.963", "H -0.480 1.914 1.936", "H 0.727 2.892 0.196", "H 1.044 -1.715 -1.861", "H 1.159 0.418 -1.935"], "saddle 2": ["N 1.933 1.583 1.112", "Si 0.363 1.469 0.449", "N -0.750 0.268 1.355", "N -0.341 2.143 -0.997", "Si 0.210 1.014 -2.160", "N 0.873 0.067 -0.833", "F -0.228 2.722 1.452", "O -2.565 -1.188 -0.442", "O 0.665 -2.258 1.925", "O -0.133 -2.229 -0.599", "H 2.729 1.037 0.802", "H 2.170 2.260 1.831", "H -0.231 -0.563 1.699", "H -1.202 0.705 2.163", "H -0.882 2.999 -1.065", "H 1.233 1.490 -3.126", "H -0.846 0.302 -2.924", "H 1.878 -0.120 -0.879", "H 0.394 -2.417 0.975", "H -1.708 -1.674 -0.619", "H -2.766 -0.723 -1.267", "H 0.366 -1.107 -0.734", "H -1.503 -0.109 0.746", "H 0.138 -2.879 2.448", "H 0.202 -2.791 -1.313"], "intermediate 2": ["N 1.553 1.624 1.946", "Si 0.233 1.156 0.983", "N -0.585 -0.400 1.494", "N -0.143 1.726 -0.619", "Si 0.993 0.939 -1.631", "N 1.519 -0.024 -0.227", "F -0.899 2.107 1.775", "O -2.796 0.299 -1.479", "O -1.674 -1.821 -0.365", "O 0.711 -2.824 -0.682", "H 2.513 1.323 1.820", "H 1.447 2.313 2.686", "H 0.090 -1.045 1.918", "H -1.298 -0.222 2.209", "H -0.692 2.566 -0.790", "H 2.094 1.771 -2.163", "H 0.432 0.090 -2.703", "H 2.512 0.039 0.017", "H -2.300 -2.439 0.039", "H -2.090 0.936 -1.277", "H -2.433 -0.551 -1.083", "H 1.301 -1.036 -0.306", "H -1.094 -1.003 0.675", "H -0.251 -2.509 -0.615", "H 0.855 -3.014 -1.621"], "saddle 3": ["N -1.259 1.483 0.800", "Si 0.084 1.448 -0.273", "N 1.425 0.366 0.317", "N 0.204 1.879 -1.945", "Si -0.492 0.574 -2.807", "N -0.787 -0.253 -1.265", "F 0.790 2.843 0.339", "O 0.129 -2.686 2.210", "O -0.563 -0.152 3.142", "O 1.036 -2.088 -0.161", "H -1.439 2.358 1.291", "H -2.133 1.022 0.564", "H 1.539 0.462 1.333", "H 2.322 0.654 -0.089", "H 0.616 2.747 -2.278", "H -1.756 0.857 -3.524", "H 0.424 -0.186 -3.686", "H -1.763 -0.460 -1.037", "H -0.341 -1.047 2.794", "H 0.492 -2.522 1.277", "H -0.647 -3.252 2.087", "H -0.232 -1.110 -1.075", "H 1.301 -0.792 0.097", "H -0.797 0.379 2.348", "H 1.845 -2.525 -0.462"], "the products' complex": ["N -0.207 -0.803 -2.191", "Si 1.051 -0.613 -0.674", "N 0.251 -1.955 0.113", "N 0.505 1.021 -0.444", "Si 0.826 2.029 0.913", "N 0.229 1.362 2.413", "F 2.145 -0.450 0.654", "O 2.282 -0.909 -1.782", "O -1.731 -0.577 1.598", "O -2.822 -0.086 -0.897", "H -0.003 -0.132 -2.938", "H -1.181 -0.632 -1.886", "H 0.786 -2.435 0.835", "H -1.068 -1.146 1.121", "H -0.269 1.348 -1.020", "H 0.063 3.288 0.716", "H 2.272 2.351 1.006", "H -0.173 -1.731 -2.622", "H -0.251 -2.643 -0.445", "H 3.166 -0.899 -1.388", "H -2.483 -0.165 0.030", "H -2.947 0.865 -1.034", "H -1.164 0.165 1.930", "H -0.119 2.041 3.092", "H 0.841 0.706 2.900"]}, "run_times": ["search by a learned potential (OrbMol-v2) plus a model of solvation (25 atoms): 837 s on 32 vCPUs (AMD EPYC).", "convergence of saddles, with the descents to their ends, by B3LYP-D4 in C-PCM water, in PySCF, 8 runs (25 atoms): 242 to 677 s each on 8 vCPUs (AMD EPYC, Intel Xeon).", "relaxation of the lowest candidates by B3LYP-D4 in C-PCM water, in PySCF, 5 runs (25 atoms): 39 to 428 s each on 8 vCPUs (AMD EPYC, Intel Xeon).", "vibrations by B3LYP-D4 in C-PCM water, in PySCF, 9 runs (14 to 25 atoms): 101 to 902 s each on 16 vCPUs (AMD EPYC, Intel Xeon).", "def2-TZVPD single points in PySCF, in four functionals in SMD water, and in ωB97M-V also in C-PCM and a vacuum, 16 runs (2 to 25 atoms): 11 to 761 s each on 4 vCPUs (AMD EPYC, Intel Xeon).", "search by a learned potential (OrbMol-v2) plus a model of solvation, 3 runs (11 to 16 atoms): 87 to 238 s each on 16 vCPUs (AMD EPYC).", "relaxation of the lowest candidates by B3LYP-D4 in C-PCM water, in PySCF, 4 runs (2 to 16 atoms): 12 to 212 s each on 4 vCPUs (AMD EPYC, Intel Xeon).", "vibrations by B3LYP-D4 in C-PCM water, in PySCF, 2 runs (2 to 11 atoms): 7 to 113 s each on 4 vCPUs (AMD EPYC).", "search by a learned potential (OrbMol-v2) plus a model of solvation (2 atoms): 11 s on 4 vCPUs (AMD EPYC)."]}